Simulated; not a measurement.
{"formula": "NiIrO4", "space_group": "I4_1md", "property": "magnetic ground state among collinear orders", "method": {"name": "r²SCAN", "program": "dft", "known_error": "On oxides and halides that come out as metals without a U in our tests, it told rightly whether a magnet has a net moment or is an antiferromagnet in 25 of 44, and gave moments to 32 of 38 that have no magnetic order. Its competing phases and elements may have used any of our builds. Put on one zero, their energies agreed within 0.13 meV per atom in nine of ten, but about one magnetic run in fifty ended in another state."}, "notes": ["The moments are spins alone, and a site's is that within a sphere whose radius is about 0.4 of its atom's shortest bond.", "The values with spin–orbit coupling rest on a further run, with no atom moved and the spins started along c. All the others leave it out.", "The polarisation is averaged over about 0.1 eV.", "Moments that are too large can reverse the polarisation's sign, as they do in iron.", "In our tests r²SCAN made most magnetic metals' net moments too large, a few by over half. A weak moment can be several times too large, and even a large one may not be real.", "Without a U, r²SCAN can turn an insulating oxide or halide with moments into a metal."], "caution": "Some of these results are doubtful; see the notes after them.", "structure": {"cell": {"a": 6.229, "c": 6.12}, "sites": [["Ni", "4a", 0, 0, 0], ["Ir", "4a", 0, 0, 0.4902], ["O", "8b", 0, 0.1975, 0.2453], ["O", "8b", 0, 0.1951, 0.741]], "relaxed_in": "r²SCAN", "starting_structure": "a calculated one from the Alexandria database"}, "values": {"magnetic_order": "ferromagnetic", "kind_of_order_is_decided_in_this_method": true, "net_moment_μB_per_formula_unit": 1.01, "magnetisation_T": 0.2, "site_moments_μB": {"Ni": 1.07, "Ir": -0.07}, "spin_polarisation_at_fermi_level_percent": 19, "with_spin_orbit": {"sizes_of_spin_moments_μB": {"Ni": 1.06}, "net_spin_moment_μB_per_formula_unit": 1.01}, "without_it_on_the_same_k_points": {"sizes_of_spin_moments_μB": {"Ni": 1.06}, "net_spin_moment_μB_per_formula_unit": 1.02}, "list_of_orders": [{"order": "parallel spins", "energy_meV_per_magnetic_atom": 0}, {"order": "spins opposed in 1/4 of the Ni–Ni pairs at 3.47 Å and half at 5.36 Å", "energy_meV_per_magnetic_atom": 17.0}, {"order": "spins opposed in half of the Ni–Ni pairs at 3.47 Å and all at 5.36 Å", "energy_meV_per_magnetic_atom": 36}, {"order": "spins opposed in half of the Ni–Ni pairs at 3.47 Å and half at 5.36 Å", "energy_meV_per_magnetic_atom": 38}, {"order": "spins opposed in all of the Ni–Ni pairs at 3.47 Å and none at 5.36 Å", "energy_meV_per_magnetic_atom": 85}]}, "ground_state": {"method": "r²SCAN", "program": "dft", "energy_above_hull_meV_per_atom": 0}, "notes_on_the_results": {"notes": ["By their coarse meshes of k-points, the list's energies can be several meV off.", "This is the lowest state found from 12 collinear starts. The list's distances and energies, per Ni, are from rougher runs with fewer k-points, on the structure relaxed from parallel spins. With the two compared states relaxed and with the full k-points, the best other state lies 15.0 meV per Ni higher. The list leaves out further states, from +57 up."]}}